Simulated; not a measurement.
{"formula": "C14H14Br4Hg2S2", "space_group": "C2/c", "property": "relaxed structure and formation energy", "method": {"name": "r²SCAN+rVV10", "program": "dft", "known_error": "On molecular and organic crystals with hydrogen in our tests, none with a Hubbard U, it put 14 formation energies 0.1 eV per atom below their measured enthalpies, and made volumes 5% too small, on average. Its competing phases and elements may have used any of our builds. Put on one zero, their energies agreed within 0.13 meV per atom in nine of ten, but about one magnetic run in fifty ended in another state."}, "notes": ["The values with spin–orbit coupling rest on a further run, with no atom moved. All the others leave it out.", "The hull is built from a list of measured and predicted phases of these elements, in the same method. Most of those were relaxed by a learned potential and then loosely by DFT, which in a few left the potential's cell as it was.", "The formation energy leaves out zero-point energy, which matters with so much hydrogen.", "The cohesive energy is relative to free atoms, and not to free molecules.", "An organic compound can lie far above the hull and still keep, since its bonds change only over high barriers.", "The groups are judged by their atoms' distances, and leave out bonds to metals.", "A label such as C1 counts that element's sites, in the structure's order.", "Our list of phases has no other structure of this formula, so none was compared.", "In a crystal of molecules, the gap in r²SCAN+rVV10 was typically 35 to 45% narrower than by G₀W₀ in our tests."], "values": {"formation_energy_eV_per_atom": -0.105, "energy_above_hull_meV_per_atom": 111, "cohesive_energy_eV_per_atom": 4.39, "band_gap_eV": 2.98, "gap_is_direct": false, "least_direct_gap_eV": 2.99, "density_g_per_cm3": 3.36, "volume_Å3_per_atom": 13.27, "magnetic_order": "none", "formation_energy_with_spin_orbit_eV_per_atom": -0.104, "band_gap_with_spin_orbit_eV": 2.97, "least_direct_gap_with_spin_orbit_eV": 2.97, "covalent_groups_of_non_metals_per_formula_unit": {"C14H14S2": 1}, "dimensions_of_bonding": 0, "is_polar": false, "nearest_neighbours_Å": {"C–H": 1.08, "C–C": 1.39, "C–S": 1.78, "Hg–Br": 2.51}, "neighbours": {"Hg": "4 Br (2 at 2.51 to 2.53 and 2 at 3.15 to 3.24 Å) and 1 S at 2.81 Å [1 more Br at 3.55 Å]", "C1, C2, C3, C5 and C6": "1 H at 1.08 Å and 2 C at 1.39 to 1.40 Å (C–C–C 119 to 120°)", "C4": "2 C at 1.39 and 1.40 Å (121° apart) and 1 S at 1.78 Å", "C7": "2 H at 1.09 Å (108° apart), 1 C at 1.51 Å and 1 S at 1.83 Å (C–C–S 111°)", "H1, H2, H3, H4, H5, H6 and H7": "1 C at 1.08 to 1.09 Å", "S": "2 C at 1.78 and 1.83 Å (102° apart) and 1 Hg at 2.81 Å", "Br1 and Br2": "2 Hg (1 at 2.51 to 2.53 and 1 at 3.15 to 3.24 Å) (84 to 103° apart)"}, "shortest_distances_of_other_pairs_Å": {"Hg–C": 3.56, "Hg–Hg": 3.89}, "lowest_mixture_of_other_formulas": [{"formula": "CH4", "space_group": "I-43m", "share_of_atoms": 0.486, "formation_energy_eV_per_atom": -0.258, "structure_is_from": "the Materials Project"}, {"formula": "C", "share_of_atoms": 0.292}, {"formula": "HgBr2", "space_group": "Cmc2_1", "share_of_atoms": 0.167, "formation_energy_eV_per_atom": -0.542, "structure_is_from": "the Materials Project"}, {"formula": "S", "share_of_atoms": 0.056}], "energy_above_that_mixture_meV_per_atom": 111}, "structure": {"cell": {"a": 21.585, "b": 11.587, "c": 7.81, "beta": 101.93}, "sites": [["Hg", "8f", 0.0838, 0.0924, 0.1943], ["C", "8f", 0.0735, 0.4707, 0.8721], ["C", "8f", 0.0931, 0.4182, 0.3421], ["C", "8f", 0.1121, 0.3766, 0.8586], ["C", "8f", 0.1521, 0.4022, 0.2995], ["C", "8f", 0.1713, 0.3933, 0.8188], ["C", "8f", 0.1914, 0.4962, 0.2877], ["C", "8f", 0.2209, 0.2137, 0.4673], ["H", "8f", 0.0278, 0.4572, 0.9053], ["H", "8f", 0.063, 0.3449, 0.3518], ["H", "8f", 0.0959, 0.2901, 0.8791], ["H", "8f", 0.1885, 0.2137, 0.5579], ["H", "8f", 0.2022, 0.32, 0.814], ["H", "8f", 0.2372, 0.4821, 0.2542], ["H", "8f", 0.2333, 0.1243, 0.446], ["S", "8f", 0.1787, 0.2625, 0.2526], ["Br", "8f", 0.014, 0.1683, 0.5064], ["Br", "8f", 0.1504, 0.0616, 0.8739]], "relaxed_in": "r²SCAN+rVV10", "before_relaxation": {"source": "a measured one from the Crystallography Open Database", "space_group": "C2/c", "cell": {"a": 22.033, "b": 11.665, "c": 8.076, "beta": 103.31}, "sites": [["Hg", "8f", 0.0837, 0.0853, 0.1861], ["C", "8f", 0.0768, 0.4785, 0.8711], ["C", "8f", 0.0961, 0.4128, 0.3408], ["C", "8f", 0.1125, 0.3846, 0.8537], ["C", "8f", 0.153, 0.3976, 0.297], ["C", "8f", 0.17, 0.3992, 0.8137], ["C", "8f", 0.1894, 0.4923, 0.2831], ["C", "8f", 0.2213, 0.2142, 0.4663], ["H", "8f", 0.0393, 0.4686, 0.9036], ["H", "8f", 0.0712, 0.3498, 0.3496], ["H", "8f", 0.0981, 0.3112, 0.8687], ["H", "8f", 0.1936, 0.22, 0.5436], ["H", "8f", 0.1952, 0.3362, 0.8077], ["H", "8f", 0.2273, 0.4825, 0.2528], ["H", "8f", 0.2334, 0.1345, 0.4621], ["S", "8f", 0.1799, 0.2597, 0.255], ["Br", "8f", 0.0085, 0.1706, 0.4992], ["Br", "8f", 0.1483, 0.0595, 0.8665]]}}, "measured": ["Measured at an unlisted temperature: a = 22.033 Å, b = 11.665 Å, c = 8.076 Å and β = 103.31° (Gong et al., Acta Crystallographica E, 2006; COD 2208273). The relaxed volume is 5.4% smaller. In the measured cell, the relaxed fractional coordinates put every atom but H within 0.13 Å of its measured place, and every H within 0.29 Å. A measured place of H is often rough, above all where it was found with X-rays, which hardly see H and put it too near the atom that it is bonded to. One Hg atom's 2 nearest Br in the measured crystal lie at a mean of 2.45 Å, and in the relaxed one the same atoms lie at a mean of 2.52 Å. Either the calculation or the measurement may be at fault, since published coordinates are often much less sure than the cell."], "notes_on_the_results": {"notes": ["DFT reaches this structure both by itself and after a learned potential has taken the relaxation's first steps. No distortion of lower symmetry was looked for, except any that an order of spins or orbitals brings, so the crystal may be unstable against one.", "Its volume ends 5% smaller than in the measured structure from which it began. The calculation leaves out thermal and zero-point expansion.", "Through its 1 S and 4 Br, Hg shares an edge with 1 Hg, and corners with 2 Hg (Hg–Br–Hg 103°). That count leaves out C.", "The strongest bonds, judged by their lengths, form separate Hg₂C₁₄H₁₄S₂Br₄ groups, and the shortest contact between those is H–H at 2.31 Å. Between atoms other than H it is Hg–Br at 3.15 Å.", "The formation energy is relative to solid Hg, graphite, H₂ molecules, orthorhombic S₈ and solid Br₂.", "No moments survive from a start with parallel spins.", "The band gap is indirect, from a point near k = (0.67, 0.22, −0.27) to the zone-boundary point k = (0.5, 0.5, 0). At their nearest, the two edges' k-points lie 0.26 Å⁻¹ apart. The least direct gap lies at the zone-boundary point k = (0.5, 0.5, 0). Here k is in the reciprocal axes of the conventional cell."]}, "run_times": {"relaxation_and_ground_state": ["The learned potential PET-MAD, first guess at the structure, which DFT may not use (72 atoms): 35 s on 4 vCPUs (AMD EPYC).", "r²SCAN+rVV10 single point, 3 runs (72 atoms): from 12 s (9 k-points) to 30 s (12 k-points, spin-polarised) on 16 vCPUs (Intel Xeon), summing to 70 s.", "r²SCAN+rVV10 relaxation, 4 runs (72 atoms): from 30 s (48 k-points, 2 steps) to 49 s (12 k-points, 10 steps) on 16 vCPUs (Intel Xeon), summing to 2.6 min.", "r²SCAN+rVV10 single point with band energies, 3 runs (72 atoms, 12 k-points): from 14 s (bands at 39 k-points) to 41 s (bands at 34 k-points) on 16 vCPUs, summing to 88 s.", "r²SCAN+rVV10+SOC single point with band energies (72 atoms, 9 k-points, bands at 12 k-points): 55 s on 16 vCPUs (Intel Xeon).", "Together these used 1.7 vCPU-hours."]}}